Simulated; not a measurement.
{"formula": "Ce2O(PO4)2", "space_group": "Cmce", "property": "band gap", "method": {"name": "HSE06, without phonons or spin–orbit coupling, but for the values that name the coupling", "program": "dft", "known_error": "In our three tests on gaps that end in an empty f level, HSE06 without spin–orbit coupling lay 0 to 1.1 eV above the measured optical gap."}, "notes": ["Coordinates of k are in the reciprocal axes of the conventional cell."], "structure": {"cell": {"a": 7.092, "b": 9.053, "c": 12.637}, "sites": [["Ce", "8f", 0, 0.2069, 0.0698], ["P", "8f", 0, 0.1078, 0.3576], ["O", "4a", 0, 0, 0], ["O", "8f", 0, 0.0587, 0.6237], ["O", "8f", 0, 0.1404, 0.2399], ["O", "16g", 0.1695, 0.1816, 0.4148]], "relaxed_in": "r²SCAN", "starting_structure": "a guess, made by putting other elements into another crystal's structure, and relaxing or resizing it with learned potentials"}, "values": {"band_gap_eV": 3.53, "gap_type": "direct", "valence_top_at": "Γ", "conduction_bottom_at": "Γ", "least_direct_gap_eV": 3.53, "band_gap_with_spin_orbit_eV": 3.44}, "ground_state": {"method": "r²SCAN", "program": "dft", "energy_above_hull_meV_per_atom": 0, "band_gap_eV": 2.01, "magnetic_order": "none"}, "notes_on_the_results": {"notes": ["The valence bands are as high at a point near k = (0.28, 0.04, 0.39), to within 0.01 eV.", "The gap with spin–orbit coupling is HSE06's, less the 0.09 eV that the coupling takes from the gap in r²SCAN on this structure."]}, "run_times": {"this_property": ["HSE06 single point with band energies (26 atoms, 32 k-points, bands at 1 k-point): 2.1 min on 16 vCPUs (AMD EPYC).", "r²SCAN+SOC single point with band energies (26 atoms, 24 k-points, with a search for the band edges over many further k-points): 21 s on 16 vCPUs (AMD EPYC).", "Together these used 40 vCPU-minutes.", "Of these, the runs added for a study of the band edges with spin–orbit coupling (methods run: r²SCAN+SOC) used 5.6 vCPU-minutes.", "A calculation may also rest on runs that weren't added for it."]}}